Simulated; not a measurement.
{"film": "amorphous In–Ga–Zn oxide (In:Ga:Zn = 1:1:2)", "defect": "one added H", "method": "Plane-wave PAW DFT in VASP 6.6.1, with the potentials In_d, Ga_d_GW, Zn, O and H, at 450 eV, in a periodic amorphous cell of about 72 metal atoms, made self-consistent at the one k-point (¼, ¼, ¼). Each run begins with a rough one in PBEsol, which in a charged cell gives a BRMIX warning, as it starts from neutral atoms. Every run is a single point at a structure that r²SCAN relaxed in our DFT code, in a cell that a learned potential had quenched. A defect's structure is a minimum from a search about one site. It needn't be the lowest there, nor its charge the stable one. The cell has one defect for about 100 O, and a uniform background cancels any charge. Its O are matched to the perfect film's by the least movement, which also names any vacant site, and a distance from the defect is from the nearest of that site and its H. The O K edge is the absorption of X-rays by one O's 1s electron, in the dipole approximation, as the mean of three polarisations. The cell is made self-consistent, without spin, with a whole 1s electron or half of one taken from that O and from the cell, in the meta-GGA r²SCAN or LAK. With that density held, the empty levels are found at four special k-points. A line's energy is its level, plus the cost in total energy of the whole hole in the same functional, plus one constant for each method, which puts crystalline ZnO's highest peak at 537.6 eV, the median of seven published spectra, which span 1.1 eV. Lines are Gaussians, 1 eV wide at half height, and there are no vibrations or excitations of a second electron. Everything is for 528 to 548 eV. The edge is where the cross-section first reaches 0.25 Mb, the mean energy is weighted by it, and a peak is a maximum that stands out by 3% of the highest. An initial-state shift is the depth of r²SCAN's 1s level with no hole, less the mean in the perfect cell. For that, the levels of the half of the atoms that lie furthest from the defect are aligned with the perfect cell's. The O is the hydroxyl's, or at a vacancy the one within 4 Å whose level the vacancy changes most, up or down. It's compared with the O at the same site of the perfect film. A film's spectrum would be the mean over all its O. The initial-state shifts aren't corrected for the charged defect's periodic images or background. In, Ga and Zn count as bonded to O within 2.65, 2.35 and 2.5 Å, and to H within 2.45, 2.2 and 2.25, and H to O within 1.3.", "film's_making": "The film is modelled by 8 cubic, periodic and stoichiometric cells of 162 atoms, with no surface and no hydrogen of their own. A learned potential cooled each from a melt, at 30 K/ps from 1,900 to 700 K, at no pressure. Most compositions were cooled more slowly, but those like this one then tend to crystallise. r²SCAN relaxed the cells to zero pressure, though a cube keeps a shear stress of about 1 GPa, and aged them: it put a vacancy (neutral, and +2) or a proton at each O, or a hydride beside each metal atom, relaxed, undid that and relaxed again, and kept any form that was over 0.04 eV lower with no O–O or metal–metal bond. A wider search can still find lower ones. A sputtered or ALD film isn't made so, and its structure may differ.", "known_errors": "At three sites in r²SCAN with a whole hole, a 3×3×3 mesh in place of the four k-points changed the cross-section by 1% on average, and moved the edge and peaks by at most 0.1 eV, though a faint peak can come or go. No larger cell was tried, and no second code has repeated a spectrum.", "lab_check": "Six measured peaks of crystalline β-Ga₂O₃, In₂O₃ and Mg(OH)₂ were compared with our nearest ones. On the scale that we had fixed beforehand, from the highest peaks of ZnO and MgO, r²SCAN's with a whole hole were 1.0 eV off on average, or 30% of the peaks' spacing, which misses our bar of 15%. That matched different peaks of MgO, so after seeing the spectra we set the scale here on ZnO alone. On it the miss is 0.5 eV (15%) with a whole hole in either functional, which is no fresh test. Half a hole does as well on the oxides, but gives no separate first peak in the hydroxide. The heights weren't checked, and we found no measured spectrum of a film like these or of a defect.", "series": "O K edges: added H atoms in amorphous In–Ga–Zn oxide (In:Ga:Zn = 1:1:2)", "cell": {"name": "cell 6, site 122", "atoms_with_no_defect": "In18 Ga18 Zn36 O90", "side_Å": 12.8, "film's_density_g/cm³": 5.67}, "charge": "+1", "hydrogen_is": "a hydroxyl", "atoms_within_4_Å_of_the_defect_or_described_below,_by_their_numbers_in_this_cell,_xyz_in_Å": "H 162: 0.00 0.00 0.00; O 103: -0.60 -0.50 -0.58; Zn 51: -0.76 -2.36 -0.07; Zn 69: 0.10 -0.04 -2.57; Zn 45: -2.60 0.09 -0.11; O 76: -2.05 1.13 1.43; O 129: 2.64 -0.03 0.82; Zn 54: -0.90 0.27 2.76; O 85: 1.94 2.18 -0.62; Zn 40: 2.77 0.43 -1.07; O 98: 1.93 -0.62 -2.41; O 146: 0.77 1.45 2.75; O 160: -0.34 1.89 -2.58; In 8: 2.11 -1.91 1.69; O 122: 0.81 -3.23 0.67; In 10: 2.11 2.29 1.40; O 94: 0.38 -1.25 3.19; Zn 66: -1.80 2.93 0.36; O 120: -2.82 1.87 -1.08; Ga 18: 0.83 3.08 -1.78; O 130: -3.34 -1.16 -1.47; O 80: -1.78 -3.18 1.47; O 121: -1.09 -1.12 -3.67", "about_this_form": ["The film doesn't go back once this defect is undone, so its changes include a lasting rearrangement."], "O": "atom 103", "is": "a hydroxyl's O", "neighbours_(and_how_many_O_each_metal_has)": "Zn at 1.94 Å (4 O), Zn at 2.14 Å (5 O), Zn at 2.16 Å (4 O); H at 0.967 Å", "from_the_defect_Å": 0.97, "in_the_perfect_film": "Zn at 1.89 Å (4 O), Zn at 2.04 Å (5 O), Zn at 2.09 Å (4 O), Zn at 2.10 Å (4 O)", "moved_from_there_Å": 0.35, "initial-state_shift_in_r²SCAN_eV": 1.19, "of_which_the_change_from_the_perfect_film_eV": 1.19, "absorption_in_the_perfect_film": {"cross-section_in_Mb_at_every_0.5_eV_from_528_eV": {"r²SCAN, whole hole": "0.00 0.00 0.00 0.00 0.00 0.03 0.07 0.14 0.25 0.42 0.64 0.93 1.19 1.20 1.24 1.25 1.00 0.75 0.65 0.65 0.67 0.62 0.50 0.38 0.29 0.27 0.31 0.35 0.35 0.33 0.34 0.36 0.37 0.37 0.38 0.39 0.38 0.41 0.43 0.43 0.40", "r²SCAN, half a hole": "0.00 0.00 0.00 0.00 0.02 0.06 0.11 0.17 0.26 0.37 0.53 0.82 1.07 1.14 1.34 1.45 1.28 1.10 0.97 0.94 0.94 0.83 0.64 0.46 0.37 0.39 0.43 0.43 0.40 0.41 0.44 0.44 0.43 0.44 0.43 0.42 0.43 0.46 0.47 0.46 0.41", "LAK, whole hole": "0.00 0.00 0.00 0.00 0.01 0.03 0.08 0.15 0.27 0.44 0.69 1.00 1.19 1.14 1.18 1.19 0.95 0.71 0.64 0.65 0.65 0.57 0.46 0.36 0.28 0.26 0.30 0.33 0.34 0.33 0.34 0.35 0.35 0.36 0.38 0.38 0.38 0.41 0.42 0.42 0.38"}, "peaks_in_eV_(and_Mb)": {"r²SCAN, whole hole": "535.3 (1.28)", "r²SCAN, half a hole": "535.4 (1.45), 547.1 (0.47)", "LAK, whole hole": "534.0 (1.19), 535.3 (1.22), 547.2 (0.43)"}, "edge_eV": {"r²SCAN, whole hole": 531.99, "r²SCAN, half a hole": 531.95, "LAK, whole hole": 531.92}, "mean_energy_eV": {"r²SCAN, whole hole": 538.3, "r²SCAN, half a hole": 538.47, "LAK, whole hole": 538.24}}, "absorption_with_the_defect": {"cross-section_in_Mb_at_every_0.5_eV_from_528_eV": {"r²SCAN, whole hole": "0.00 0.00 0.00 0.00 0.00 0.00 0.00 0.00 0.01 0.09 0.22 0.33 0.47 0.63 0.89 1.36 1.57 1.26 1.13 1.13 0.90 0.71 0.62 0.63 0.65 0.61 0.54 0.43 0.40 0.45 0.54 0.61 0.54 0.44 0.42 0.48 0.54 0.49 0.38 0.36 0.38", "r²SCAN, half a hole": "0.00 0.00 0.00 0.00 0.00 0.00 0.00 0.00 0.02 0.05 0.10 0.17 0.29 0.42 0.52 0.74 1.04 1.18 1.39 1.48 1.22 1.01 0.90 0.89 0.90 0.85 0.69 0.53 0.49 0.54 0.67 0.73 0.62 0.55 0.57 0.67 0.67 0.53 0.46 0.48 0.47", "LAK, whole hole": "0.00 0.00 0.00 0.00 0.00 0.00 0.00 0.00 0.02 0.13 0.29 0.39 0.50 0.64 0.96 1.41 1.50 1.15 1.04 1.08 0.88 0.69 0.61 0.62 0.64 0.59 0.53 0.44 0.39 0.43 0.51 0.56 0.52 0.44 0.41 0.45 0.51 0.49 0.38 0.35 0.37"}, "peaks_in_eV_(and_Mb)": {"r²SCAN, whole hole": "535.9 (1.58), 543.5 (0.61), 546.0 (0.54)", "r²SCAN, half a hole": "537.3 (1.50), 543.4 (0.73), 545.7 (0.70)", "LAK, whole hole": "535.8 (1.54), 537.4 (1.09), 543.5 (0.56), 546.2 (0.52)"}, "edge_eV": {"r²SCAN, whole hole": 533.14, "r²SCAN, half a hole": 533.87, "LAK, whole hole": 532.86}, "mean_energy_eV": {"r²SCAN, whole hole": 539.37, "r²SCAN, half a hole": 540.13, "LAK, whole hole": 539.27}}, "change_from_the_perfect_film_eV": {"edge": {"r²SCAN, whole hole": 1.15, "r²SCAN, half a hole": 1.92, "LAK, whole hole": 0.94}, "mean energy": {"r²SCAN, whole hole": 1.07, "r²SCAN, half a hole": 1.66, "LAK, whole hole": 1.03}}, "run_times": ["r²SCAN ground state, with core levels and field gradients, in VASP, 2 runs (162 to 163 atoms): 528 to 575 s each on 16 vCPUs (AMD EPYC, Intel Xeon).", "r²SCAN single point with a core hole, and its absorption at that density, in VASP, 2 runs (162 to 163 atoms): 1,255 to 3,023 s each on 16 vCPUs (AMD EPYC).", "r²SCAN single point with half a core hole, and its absorption at that density, in VASP, 2 runs (162 to 163 atoms): 1,920 to 2,351 s each on 16 vCPUs (AMD EPYC, Intel Xeon).", "LAK single point with a core hole, and its absorption at that density, in VASP, 2 runs (162 to 163 atoms): 1,930 to 2,521 s each on 16 vCPUs (AMD EPYC, Intel Xeon).", "LAK ground state, with core levels and field gradients, in VASP, 2 runs (162 to 163 atoms): 690 to 900 s each on 16 vCPUs (Intel Xeon)."]}